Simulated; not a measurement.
{"material": "LaAl₀.₅In₀.₅O₃/KNbO₃ on KNbO₃(001)", "family": "junctions of perovskite oxides", "design": {"substrate": "KNbO3", "face": "001", "first": "LaAl0.5In0.5O3", "second": "KNbO3"}, "junction": "LaAl₀.₅In₀.₅O₃/KNbO₃ on KNbO₃(001)", "structure": "perovskite", "substrate": "KNbO₃", "face": "(001)", "method": {"program": "dft", "version": "0.2.0 for most permittivities and relaxations of superlattices", "settings": "PAW at 520 eV. Each layer is relaxed in r²SCAN as a strained bulk crystal. Its band edges are those of a dielectric-dependent hybrid, which is PBE0 with its share of exact exchange set once to the inverse of the layer's electronic permittivity in r²SCAN. r²SCAN adds the shifts from a finer k-mesh and from spin–orbit coupling. The potentials at the atoms of an r²SCAN superlattice line up the two layers, whose middles are held while the interfaces relax, and the barriers are the mean of its two interfaces'."}, "check_against_measurements": {"summary": "The barrier for holes was compared with five measured junctions (Schafranek et al., 2011; Treske et al., 2015; Baniecki et al., 2017; Kim et al., 2019; Hoffmann et al., 2026), which are too few for a verdict. Two of the five are photoemission values that their authors think 0.3 and 0.4 eV too small, and two more junctions were left out since laboratories disagree. Its mean error was 0.58 eV in a value, more than the measured values' mean size of 0.34 eV, and 0.43 eV in a change between two junctions, which beats predicting no change (0.73 eV) only through one of the five. Two barriers calculated as 1.1 eV were measured as 0.16 and 0.30 eV, and one calculated as −0.54 eV as 0.15 eV. HSE06, which hadn't been chosen beforehand, did better on the same five, with 0.37 eV in a value and 0.16 eV in a change. The barrier for electrons did worse than predicting no change, with a mean error of 1.2 eV on six junctions, whose values were derived from valence offsets and gaps, or from tunnelling fits that their authors call underestimates (Kim et al., 2017 and 2019; Cho et al., 2021). Alloys and the gaps are unchecked.", "properties": {"barrier for holes": {"bar": "missed, with too few cases, an error in a change of 0.43 eV, against a bar of 0.35 and 0.73 for predicting no change, and an error in a value of 0.58 eV, against a bar of 0.17", "least_change_taken_as_resolved": "0.75 eV"}}, "failed": {"barrier for electrons": "an error in a change of 0.83 eV, against a bar of 0.13 and 0.27 for predicting no change"}}, "warnings": "An alloy is one small ordered cell, the interfaces are undoped, and the atoms don't vibrate. Whether a layer could be grown, or would relax its strain, separate or take another structure, is untested. Each bulk layer keeps a centre of inversion, so a ferroelectric is calculated unpolarised. The superlattice's free planes can polarise. In five junctions with a titanate, barring their moves in the plane changed the r²SCAN line-up by up to 0.05 eV. Relaxed in the DFT code's r²SCAN, eleven alloys' lattice constants lay from 0.1% below to 0.8% above the interpolated ones, so an alloy's strains can be out by that much. Two B cations in equal amounts are in rock-salt order, whose gap may be far from a random alloy's. The layers share an AO plane at one interface and a BO₂ plane at the other, and the barriers are the mean of the two. Those planes leave no charge even where the cations' valences differ, so any electron gas is left out.", "definitions": "The barrier for electrons is the second layer's conduction edge less the first's, and that for holes is the first's valence edge less the second's. Of the four methods, the last is the result, and the only one that the check against measurements speaks of. The substrate only sets the lattice in the plane. Strain is positive under tension, against a lattice that in an alloy is interpolated linearly between calculated ones.", "barriers_from_the_first_layer_into_the_second_eV": {"r²SCAN": {"electrons": -2.825, "holes": 0.091}, "HSE06": {"electrons": -2.853, "holes": 0.047}, "dielectric-dependent hybrid": {"electrons": -2.96, "holes": -0.267}, "that hybrid with spin–orbit coupling": {"electrons": -3.004, "holes": -0.267}}, "calculated_alignment": "straddling (type I)", "layers": [{"material": "LaAl₀.₅In₀.₅O₃", "is_an_ordered_model_of_an_alloy": true, "strains_along_the_cell_vectors_in_the_plane_percent": [0.91, 0.91], "principal_strains_in_the_plane_percent": [0.91, 0.91], "strain_along_the_growth_percent": -0.44, "mean_bonds_A": {"In–O": 2.158, "Al–O": 1.932}, "mean_B_O_B_angles_degrees": {"in the plane": 154.1, "across the plane": 151.6}, "electronic_permittivity_r2scan": 4.39, "share_of_exact_exchange": 0.228, "orbitals_of_the_edges_r2scan": {"valence": {"O 2p": 0.948, "In 4d": 0.012, "La 5p": 0.026, "La 5d": 0.009}, "conduction": {"O 2s": 0.242, "O 2p": 0.138, "In 5s": 0.257, "Al 3s": 0.068, "La 5s": 0.021, "La 6s": 0.177, "La 5d": 0.023, "La 4f": 0.074}}, "gap_eV": {"r²SCAN": 4.681, "HSE06": 5.634, "dielectric-dependent hybrid": 6.161, "that hybrid with spin–orbit coupling": 6.16}, "structure_before_relaxing_A": {"symbols": ["O", "O", "O", "O", "O", "O", "O", "O", "O", "O", "O", "O", "In", "Al", "Al", "In", "La", "La", "La", "La"], "cell": [[5.652, 0.0, 0.0], [0.0, 5.652, 0.0], [0.0, 0.0, 7.878038]], "positions": [[1.2717, 1.5543, -0.196951], [4.0977, 1.2717, 0.196951], [1.5543, 4.3803, -0.196951], [4.3803, 4.0977, 0.196951], [0.2826, 0.0, 1.969509], [2.5434, 2.826, 1.969509], [1.2717, 1.5543, 4.13597], [4.0977, 1.2717, 3.742068], [1.5543, 4.3803, 4.13597], [4.3803, 4.0977, 3.742068], [-0.2826, 0.0, 5.908528], [3.1086, 2.826, 5.908528], [0.0, 0.0, 0.0], [2.826, 2.826, 0.0], [0.0, 0.0, 3.939019], [2.826, 2.826, 3.939019], [2.826, 0.0, 1.969509], [0.0, 2.826, 1.969509], [2.826, 0.0, 5.908528], [0.0, 2.826, 5.908528]]}, "structure_after_relaxing_A": {"symbols": ["O", "O", "O", "O", "O", "O", "O", "O", "O", "O", "O", "O", "In", "Al", "Al", "In", "La", "La", "La", "La"], "cell": [[5.652, 0.0, 0.0], [0.0, 5.652, 0.0], [-0.045438, 0.0, 7.886083]], "positions": [[1.259151, 1.688803, 7.537187], [3.947703, 1.283053, 0.36906], [1.658859, 4.368947, 7.517022], [4.34741, 3.963197, 0.348896], [0.469618, 0.121, 2.090258], [2.333662, 2.947, 1.852784], [1.098984, 1.542947, 4.312102], [4.10787, 1.137197, 3.594145], [1.498691, 4.514803, 4.291937], [4.507578, 4.109053, 3.573981], [5.136943, -0.121, 5.795825], [3.272899, 2.705, 6.033299], [-0.0, 0.0, -0.0], [2.826, 2.826, -0.0], [-0.022719, 0.0, 3.943041], [2.803281, 2.826, 3.943041], [2.860107, -0.190877, 1.965417], [-0.056826, 2.635123, 1.977625], [2.746455, 0.190877, 5.920666], [0.011388, 3.016877, 5.908458]]}}, {"material": "KNbO₃", "is_an_ordered_model_of_an_alloy": false, "strains_along_the_cell_vectors_in_the_plane_percent": [0.0, 0.0], "principal_strains_in_the_plane_percent": [0.0, 0.0], "strain_along_the_growth_percent": 0.0, "mean_bonds_A": {"Nb–O": 1.998}, "mean_B_O_B_angles_degrees": {"in the plane": 180.0, "across the plane": 180.0}, "electronic_permittivity_r2scan": 5.73, "share_of_exact_exchange": 0.174, "orbitals_of_the_edges_r2scan": {"valence": {"O 2p": 1.0}, "conduction": {"Nb 4d": 1.0}}, "gap_eV": {"r²SCAN": 1.947, "HSE06": 2.828, "dielectric-dependent hybrid": 2.934, "that hybrid with spin–orbit coupling": 2.889}, "structure_before_relaxing_A": {"symbols": ["O", "O", "O", "O", "O", "O", "O", "O", "O", "O", "O", "O", "Nb", "Nb", "Nb", "Nb", "K", "K", "K", "K"], "cell": [[5.652, 0.0, 0.0], [0.0, 5.652, 0.0], [0.0, 0.0, 7.992]], "positions": [[1.2717, 1.5543, -0.199828], [4.0977, 1.2717, 0.199828], [1.5543, 4.3803, -0.199828], [4.3803, 4.0977, 0.199828], [0.28256, 0.0, 1.998], [2.54344, 2.826, 1.998], [1.2717, 1.5543, 4.195828], [4.0977, 1.2717, 3.796172], [1.5543, 4.3803, 4.195828], [4.3803, 4.0977, 3.796172], [-0.28256, 0.0, 5.994], [3.10856, 2.826, 5.994], [0.0, 0.0, 0.0], [2.826, 2.826, 0.0], [0.0, 0.0, 3.996], [2.826, 2.826, 3.996], [2.826, 0.0, 1.998], [0.0, 2.826, 1.998], [2.826, 0.0, 5.994], [0.0, 2.826, 5.994]]}, "structure_after_relaxing_A": {"symbols": ["O", "O", "O", "O", "O", "O", "O", "O", "O", "O", "O", "O", "Nb", "Nb", "Nb", "Nb", "K", "K", "K", "K"], "cell": [[5.652, 0.0, 0.0], [0.0, 5.652, 0.0], [0.0, 0.0, 7.992261]], "positions": [[1.413109, 1.412932, 7.992041], [4.239109, 1.413068, 0.00022], [1.412891, 4.238932, 7.992041], [4.238891, 4.239068, 0.00022], [-0.000508, -0.000347, 1.998065], [2.826508, 2.825653, 1.998065], [1.413109, 1.412932, 3.99635], [4.239109, 1.413068, 3.99591], [1.412891, 4.238932, 3.99635], [4.238891, 4.239068, 3.99591], [5.652508, 0.000347, 5.994196], [2.825492, 2.826347, 5.994196], [0.0, -0.0, 0.0], [2.826, 2.826, 0.0], [0.0, -0.0, 3.99613], [2.826, 2.826, 3.99613], [2.825328, -0.000307, 1.998065], [0.000672, 2.825693, 1.998065], [2.826672, 0.000307, 5.994196], [-0.000672, 2.826307, 5.994196]]}}], "superlattice": {"thicknesses_A": {"KNbO₃": 22.0, "LaAl₀.₅In₀.₅O₃": 25.6}, "atoms_held": [1, 3, 6, 8, 11, 14, 17, 20, 23, 26, 29, 31, 34, 36, 39, 42, 45, 48, 51, 53, 56, 59, 63, 66, 70, 73, 76, 79, 82, 85, 89, 92, 95, 98, 102, 105, 108, 111, 115, 118], "structure_before_relaxing_A": {"symbols": ["O", "O", "O", "O", "O", "O", "O", "O", "O", "O", "O", "O", "O", "O", "O", "O", "O", "O", "O", "O", "O", "O", "O", "O", "O", "O", "O", "O", "O", "O", "O", "O", "O", "Nb", "Nb", "Nb", "Nb", "Nb", "Nb", "Nb", "Nb", "Nb", "Nb", "Nb", "K", "K", "K", "K", "K", "K", "K", "K", "K", "K", "K", "O", "O", "O", "O", "O", "O", "O", "O", "O", "O", "O", "O", "O", "O", "O", "O", "O", "O", "O", "O", "O", "O", "O", "O", "O", "O", "O", "O", "O", "O", "O", "O", "O", "O", "O", "O", "O", "O", "O", "In", "In", "In", "Al", "Al", "Al", "Al", "Al", "Al", "Al", "In", "In", "In", "La", "La", "La", "La", "La", "La", "La", "La", "La", "La", "La", "La", "La"], "cell": [[5.652, 0.0, 0.0], [0.0, 5.652, 0.0], [-0.147673, 0.0, 47.608488]], "positions": [[1.265436, 1.412932, 47.608268], [1.413109, 1.412932, 7.992041], [1.413109, 1.412932, 15.984302], [4.239109, 1.413068, 7.992481], [4.239109, 1.413068, 15.984742], [1.265218, 4.238932, 47.608268], [1.412891, 4.238932, 7.992041], [1.412891, 4.238932, 15.984302], [4.238891, 4.239068, 7.992481], [4.238891, 4.239068, 15.984742], [-0.000508, 5.651653, 1.998065], [-0.000508, 5.651653, 9.990326], [-0.000508, 5.651653, 17.982587], [2.826508, 2.825653, 1.998065], [2.826508, 2.825653, 9.990326], [2.826508, 2.825653, 17.982587], [1.413109, 1.412932, 3.99635], [1.413109, 1.412932, 11.988611], [1.413109, 1.412932, 19.980872], [4.239109, 1.413068, 3.99591], [4.239109, 1.413068, 11.988171], [4.239109, 1.413068, 19.980432], [1.412891, 4.238932, 3.99635], [1.412891, 4.238932, 11.988611], [1.412891, 4.238932, 19.980872], [4.238891, 4.239068, 3.99591], [4.238891, 4.239068, 11.988171], [4.238891, 4.239068, 19.980432], [0.000508, 0.000347, 5.994196], [0.000508, 0.000347, 13.986457], [2.825492, 2.826347, 5.994196], [2.825492, 2.826347, 13.986457], [2.825492, 2.826347, 21.978718], [-0.0, -0.0, 0.0], [-0.0, -0.0, 7.992261], [-0.0, -0.0, 15.984522], [2.826, 2.826, 7.992261], [2.826, 2.826, 15.984522], [-0.0, -0.0, 3.99613], [-0.0, -0.0, 11.988391], [-0.0, -0.0, 19.980652], [2.826, 2.826, 3.99613], [2.826, 2.826, 11.988391], [2.826, 2.826, 19.980652], [2.825328, 5.651693, 1.998065], [2.825328, 5.651693, 9.990326], [2.825328, 5.651693, 17.982587], [0.000672, 2.825693, 1.998065], [0.000672, 2.825693, 9.990326], [0.000672, 2.825693, 17.982587], [2.826672, 0.000307, 5.994196], [2.826672, 0.000307, 13.986457], [-0.000672, 2.826307, 5.994196], [-0.000672, 2.826307, 13.986457], [-0.000672, 2.826307, 21.978718], [1.29323, 1.688803, 23.601343], [1.247792, 1.688803, 31.487426], [1.202354, 1.688803, 39.373509], [3.936344, 1.283053, 24.319299], [3.890906, 1.283053, 32.205382], [3.845468, 1.283053, 40.091465], [3.947703, 1.283053, 0.36906], [1.692938, 4.368947, 23.581178], [1.6475, 4.368947, 31.467261], [1.602062, 4.368947, 39.353344], [4.336051, 3.963197, 24.299135], [4.290613, 3.963197, 32.185218], [4.245175, 3.963197, 40.071301], [4.34741, 3.963197, 0.348896], [0.458259, 0.121, 26.040497], [0.412821, 0.121, 33.92658], [0.367383, 0.121, 41.812663], [2.322303, 2.947, 25.803023], [2.276865, 2.947, 33.689106], [2.231427, 2.947, 41.575189], [1.087625, 1.542947, 28.262341], [1.042187, 1.542947, 36.148424], [0.996749, 1.542947, 44.034507], [4.096511, 1.137197, 27.544384], [4.051073, 1.137197, 35.430467], [4.005635, 1.137197, 43.31655], [1.487332, 4.514803, 28.242176], [1.441894, 4.514803, 36.128259], [1.396456, 4.514803, 44.014342], [4.496219, 4.109053, 27.52422], [4.450781, 4.109053, 35.410303], [4.405343, 4.109053, 43.296386], [5.171022, 5.531, 21.859981], [5.125584, 5.531, 29.746064], [5.080146, 5.531, 37.632147], [5.034708, 5.531, 45.51823], [3.26154, 2.705, 29.983538], [3.216102, 2.705, 37.869621], [3.170664, 2.705, 45.755704], [-0.011359, -0.0, 23.950239], [-0.056797, -0.0, 31.836322], [-0.102235, -0.0, 39.722405], [2.814641, 2.826, 23.950239], [2.769203, 2.826, 31.836322], [2.723765, 2.826, 39.722405], [2.826, 2.826, 0.0], [-0.034078, -0.0, 27.89328], [-0.079516, -0.0, 35.779363], [-0.124954, -0.0, 43.665446], [2.791922, 2.826, 27.89328], [2.746484, 2.826, 35.779363], [2.701046, 2.826, 43.665446], [2.848748, 5.461123, 25.915656], [2.80331, 5.461123, 33.801739], [2.757872, 5.461123, 41.687822], [-0.068185, 2.635123, 25.927864], [5.538377, 2.635123, 33.813947], [5.492939, 2.635123, 41.70003], [2.780534, 0.190877, 21.984822], [2.735096, 0.190877, 29.870905], [2.689658, 0.190877, 37.756988], [2.64422, 0.190877, 45.643071], [2.9e-05, 3.016877, 29.858697], [-0.045409, 3.016877, 37.74478], [-0.090847, 3.016877, 45.630863]]}, "structure_after_relaxing_A": {"symbols": ["O", "O", "O", "O", "O", "O", "O", "O", "O", "O", "O", "O", "O", "O", "O", "O", "O", "O", "O", "O", "O", "O", "O", "O", "O", "O", "O", "O", "O", "O", "O", "O", "O", "Nb", "Nb", "Nb", "Nb", "Nb", "Nb", "Nb", "Nb", "Nb", "Nb", "Nb", "K", "K", "K", "K", "K", "K", "K", "K", "K", "K", "K", "O", "O", "O", "O", "O", "O", "O", "O", "O", "O", "O", "O", "O", "O", "O", "O", "O", "O", "O", "O", "O", "O", "O", "O", "O", "O", "O", "O", "O", "O", "O", "O", "O", "O", "O", "O", "O", "O", "O", "In", "In", "In", "Al", "Al", "Al", "Al", "Al", "Al", "Al", "In", "In", "In", "La", "La", "La", "La", "La", "La", "La", "La", "La", "La", "La", "La", "La"], "cell": [[5.652, 0.0, 0.0], [0.0, 5.652, 0.0], [-0.147673, 0.0, 47.608488]], "positions": [[1.290827, 1.418703, 47.3547], [1.413109, 1.412932, 7.992041], [1.370943, 1.413154, 15.966545], [4.239109, 1.413068, 7.992481], [4.205298, 1.415791, 16.007425], [1.289836, 4.236275, 47.345488], [1.412891, 4.238932, 7.992041], [1.372303, 4.243665, 15.966254], [4.238891, 4.239068, 7.992481], [4.201543, 4.24345, 16.007868], [0.100424, 5.639114, 1.966158], [-0.000508, 5.651653, 9.990326], [0.049016, 5.645116, 17.988405], [2.768756, 2.836548, 1.949596], [2.826508, 2.825653, 9.990326], [2.735942, 2.818408, 17.975699], [1.414209, 1.378707, 3.990986], [1.413109, 1.412932, 11.988611], [1.448758, 1.354272, 20.141874], [4.254205, 1.375406, 3.939972], [4.239109, 1.413068, 11.988171], [4.20974, 1.374289, 19.879932], [1.414204, 4.213938, 3.99204], [1.412891, 4.238932, 11.988611], [1.469929, 4.274793, 20.135036], [4.247738, 4.214215, 3.940269], [4.238891, 4.239068, 11.988171], [4.251858, 4.210611, 19.880407], [-0.008331, -0.007556, 5.97968], [0.000508, 0.000347, 13.986457], [2.839128, 2.820959, 5.999647], [2.825492, 2.826347, 13.986457], [3.035456, 2.757669, 21.931507], [-0.048025, 0.037512, 0.070823], [0.0, 0.0, 7.992261], [0.117206, 0.005741, 15.959479], [2.826, 2.826, 7.992261], [2.93621, 2.831649, 16.004861], [0.009146, 0.117898, 4.037452], [0.0, 0.0, 11.988391], [-0.009487, 0.110132, 19.9535], [2.824033, 2.950388, 3.881553], [2.826, 2.826, 11.988391], [2.864942, 2.945637, 20.027472], [2.823113, 5.703847, 1.969946], [2.825328, 5.651693, 9.990326], [2.846555, 5.677488, 17.958004], [0.011637, 2.869481, 1.972975], [0.000672, 2.825693, 9.990326], [0.032675, 2.855772, 17.969579], [2.83062, 0.02483, 5.992752], [2.826672, 0.000307, 13.986457], [0.000165, 2.857793, 5.992862], [-0.000672, 2.826307, 13.986457], [0.028135, 2.885754, 22.05666], [1.485134, 1.508833, 23.729346], [1.247792, 1.688803, 31.487426], [1.195306, 1.691693, 39.392294], [4.029231, 1.317799, 24.21492], [3.890906, 1.283053, 32.205382], [3.8363, 1.278868, 40.120948], [4.28446, 1.454307, 0.037253], [1.755692, 4.367094, 23.675935], [1.6475, 4.368947, 31.467261], [1.604172, 4.372585, 39.370997], [4.279886, 4.010515, 24.30037], [4.290613, 3.963197, 32.185218], [4.242207, 3.958282, 40.101496], [4.223325, 4.277094, 0.023867], [0.444894, 0.105344, 26.062959], [0.412821, 0.121, 33.92658], [0.332838, 0.108987, 41.837993], [2.34675, 2.921538, 25.834104], [2.276865, 2.947, 33.689106], [2.234539, 2.946838, 41.602027], [1.091549, 1.548377, 28.262282], [1.042187, 1.542947, 36.148424], [0.931319, 1.58605, 44.021461], [4.102329, 1.134771, 27.540336], [4.051073, 1.137197, 35.430467], [3.953812, 1.071222, 43.42614], [1.506736, 4.526102, 28.24931], [1.441894, 4.514803, 36.128259], [1.450888, 4.565698, 44.014564], [4.523376, 4.089469, 27.530912], [4.450781, 4.109053, 35.410303], [4.448152, 4.057271, 43.424609], [5.319608, 5.627174, 21.864471], [5.127693, 5.531915, 29.747396], [5.080146, 5.531, 37.632147], [5.192876, 5.585992, 45.608289], [3.266845, 2.702826, 29.990606], [3.216102, 2.705, 37.869621], [3.024323, 2.774353, 45.775033], [0.036422, -0.063158, 23.976919], [-0.056797, 0.0, 31.836322], [-0.10985, -0.001927, 39.73325], [2.801067, 2.822769, 23.993255], [2.769203, 2.826, 31.836322], [2.722527, 2.823677, 39.735284], [2.861757, 2.873562, 0.034751], [-0.031266, -0.003348, 27.897612], [-0.079516, 0.0, 35.779363], [-0.101905, -0.01191, 43.70789], [2.805625, 2.833848, 27.905402], [2.746484, 2.826, 35.779363], [2.67218, 2.800157, 43.694381], [2.843262, 5.491767, 25.904122], [2.80331, 5.461123, 33.801739], [2.7449, 5.447203, 41.723554], [-0.057894, 2.628478, 25.904323], [5.538377, 2.635123, 33.813947], [5.485512, 2.624703, 41.741262], [2.823528, 0.177261, 22.164405], [2.736263, 0.195417, 29.870578], [2.689658, 0.190877, 37.756988], [2.680791, 0.080172, 45.715381], [0.006061, 3.018004, 29.848646], [-0.045409, 3.016877, 37.74478], [-0.149043, 2.928179, 45.709638]]}}, "run_times": ["r²SCAN relaxation of a strained layer in the DFT code, 4 runs (20 atoms): 16 to 117 s each on 16 vCPUs (AMD EPYC, Intel Xeon).", "r²SCAN bands and permittivity of a strained layer in the DFT code, 2 runs (20 atoms): 78 to 103 s each on 16 vCPUs (Intel Xeon).", "r²SCAN, HSE06, dielectric-dependent hybrid and spin–orbit levels of a strained layer in the DFT code, 2 runs (20 atoms): 92 to 168 s each on 16 vCPUs (AMD EPYC, Intel Xeon).", "r²SCAN relaxation of the superlattice (120 atoms): 270 s on 16 vCPUs (Intel Xeon)."]}